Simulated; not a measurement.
{"series": "Wet etching of Si(NH₂)₂F–N(SiH₃)₂, with 3 further water molecules", "what_changes": "the etchant", "about": "These values are gathered from the members' own records, and the series may have further members that aren't given here. A pair of members is compared in the methods that have both. The methods disagree on it if two put it in opposite orders, each by more than any stated margin, and it's otherwise too close to tell if one is within that margin. Signs are counted likewise. A percentage is null where the mean size is within the margin. Agreement between methods doesn't show that they're right.", "quantities": [{"quantity": "the free-energy barrier at 25 °C, in kJ/mol, as the largest rise from the separate reactants, their complex or an intermediate", "methods_and_checks": ["Each cluster is a free molecule, whose name gives the bond that breaks after a dash, or as atoms 1 and 2 of its SMILES, and one step's rate isn't a film's etch rate. The functionals' values are def2-TZVPD single points by PySCF 2.15.1, in SMD water unless another continuum is named, on B3LYP-D4's structures, which a learned potential proposed, and with B3LYP-D4's vibrations. Any CCSD(T) is Psi4 1.11's DLPNO, with MP2's correction to the basis limit and ωB97M-V's solvation. The separate reactants are the cluster alone, and the etchant with its waters, each at 1 mol/L but for water, which is pure. Every method's barrier is along the path whose top is the lowest found by ωB97M-V, though it may start from a minimum beside that path, and every method's highest free energy is on that same path, which needn't be the lowest by the other methods. These calculations missed their check against measurements. ωB97M-V's barriers are 13 kJ/mol (17%) off on average for molecules in water, and order 49 of 53 clearly different pairs rightly, but its differences are about as far off as the measured ones are large. Against films' etch rates it's 27 kJ/mol (30%) off for Si, Ge and their compounds, and 44 (54%) too low for metals' oxides. It orders only 24 of 35 clear pairs of films rightly, and wrongly makes nitride faster than silica in dilute HF, and Ge slower than Si in H₂O₂.", {"for": ["OH⁻", "H₃O⁺ (hydrolysis)", "water, helped by NH₃", "OH⁻ with N(CH₃)₄⁺"], "about": "Water's own path also runs in such a bath, so a barrier above water's doesn't mean that this etchant slows the step."}, {"for": ["H₃PO₄ with H₃O⁺", "OH⁻ with N(CH₃)₄⁺"], "about": "The etchant's parts start together, and the cost of bringing them together from a dilute bath is left out."}]}, {"quantity": "the path's highest free energy above the separate reactants at 25 °C, in kJ/mol", "methods_and_checks": ["Each cluster is a free molecule, whose name gives the bond that breaks after a dash, or as atoms 1 and 2 of its SMILES, and one step's rate isn't a film's etch rate. The functionals' values are def2-TZVPD single points by PySCF 2.15.1, in SMD water unless another continuum is named, on B3LYP-D4's structures, which a learned potential proposed, and with B3LYP-D4's vibrations. Any CCSD(T) is Psi4 1.11's DLPNO, with MP2's correction to the basis limit and ωB97M-V's solvation. The separate reactants are the cluster alone, and the etchant with its waters, each at 1 mol/L but for water, which is pure. Every method's barrier is along the path whose top is the lowest found by ωB97M-V, though it may start from a minimum beside that path, and every method's highest free energy is on that same path, which needn't be the lowest by the other methods. These calculations missed their check against measurements. ωB97M-V's barriers are 13 kJ/mol (17%) off on average for molecules in water, and order 49 of 53 clearly different pairs rightly, but its differences are about as far off as the measured ones are large. Against films' etch rates it's 27 kJ/mol (30%) off for Si, Ge and their compounds, and 44 (54%) too low for metals' oxides. It orders only 24 of 35 clear pairs of films rightly, and wrongly makes nitride faster than silica in dilute HF, and Ge slower than Si in H₂O₂.", {"for": ["OH⁻", "H₃O⁺ (hydrolysis)", "water, helped by NH₃", "OH⁻ with N(CH₃)₄⁺"], "about": "Water's own path also runs in such a bath, so a barrier above water's doesn't mean that this etchant slows the step."}, {"for": ["H₃PO₄ with H₃O⁺", "OH⁻ with N(CH₃)₄⁺"], "about": "The etchant's parts start together, and the cost of bringing them together from a dilute bath is left out."}], "members": [{"member": "water", "ωB97M-V": 67.0, "PBE0-D3(BJ)": 55.6, "r²SCAN-D4": 45.3, "LC-ωPBE-D3(BJ)": 62.4, "ωB97M-V in C-PCM": 73.2}, {"member": "OH⁻", "ωB97M-V": 49.7, "PBE0-D3(BJ)": 53.9, "r²SCAN-D4": 47.5, "LC-ωPBE-D3(BJ)": 56.1, "ωB97M-V in C-PCM": 48.9}, {"member": "H₃O⁺ (hydrolysis)", "ωB97M-V": 22.1, "PBE0-D3(BJ)": 21.0, "r²SCAN-D4": 21.3, "LC-ωPBE-D3(BJ)": 24.8, "ωB97M-V in C-PCM": 16.9}, {"member": "H₃PO₄", "ωB97M-V": 22.8, "PBE0-D3(BJ)": 21.5, "r²SCAN-D4": 19.9, "LC-ωPBE-D3(BJ)": 19.3, "ωB97M-V in C-PCM": 26.3}, {"member": "H₂PO₄⁻", "ωB97M-V": 32.3, "PBE0-D3(BJ)": 30.1, "r²SCAN-D4": 28.2, "LC-ωPBE-D3(BJ)": 28.0, "ωB97M-V in C-PCM": 33.9}, {"member": "H₃PO₄ with H₃O⁺", "ωB97M-V": 4.2, "PBE0-D3(BJ)": 2.5, "r²SCAN-D4": 2.0, "LC-ωPBE-D3(BJ)": 3.4, "ωB97M-V in C-PCM": 17.1}, {"member": "water, helped by NH₃", "ωB97M-V": 49.2, "PBE0-D3(BJ)": 45.6, "r²SCAN-D4": 42.8, "LC-ωPBE-D3(BJ)": 48.7, "ωB97M-V in C-PCM": 58.2}, {"member": "OH⁻ with N(CH₃)₄⁺", "ωB97M-V": 41.0, "PBE0-D3(BJ)": 45.4, "r²SCAN-D4": 41.3, "LC-ωPBE-D3(BJ)": 47.2, "ωB97M-V in C-PCM": 38.6}, {"member": "HO₂⁻, keeping its O–O bond", "ωB97M-V": 54.3, "PBE0-D3(BJ)": 56.8, "r²SCAN-D4": 46.3, "LC-ωPBE-D3(BJ)": 60.0, "ωB97M-V in C-PCM": 61.8}], "agreement": {"margin": 4.0, "all methods": {"on_each_member's_sign": {"agree": 8, "disagree": 0, "too_close_to_tell": 1}, "on_each_pair's_order": {"agree": 25, "disagree": 2, "too_close_to_tell": 9}}, "PBE0-D3(BJ) against ωB97M-V": {"on_each_member's_sign": {"agree": 8, "disagree": 0, "too_close_to_tell": 1}, "on_each_pair's_order": {"agree": 30, "disagree": 0, "too_close_to_tell": 6}, "mean_difference": -1.13, "mean_absolute_difference_as_percent_of_the_mean_size": 9.5, "mean_absolute_difference_in_changes_between_members_as_percent_of_their_mean_size": 23.1}, "r²SCAN-D4 against ωB97M-V": {"on_each_member's_sign": {"agree": 8, "disagree": 0, "too_close_to_tell": 1}, "on_each_pair's_order": {"agree": 27, "disagree": 0, "too_close_to_tell": 9}, "mean_difference": -5.33, "mean_absolute_difference_as_percent_of_the_mean_size": 14.2, "mean_absolute_difference_in_changes_between_members_as_percent_of_their_mean_size": 28.6}, "LC-ωPBE-D3(BJ) against ωB97M-V": {"on_each_member's_sign": {"agree": 8, "disagree": 0, "too_close_to_tell": 1}, "on_each_pair's_order": {"agree": 30, "disagree": 0, "too_close_to_tell": 6}, "mean_difference": 0.811, "mean_absolute_difference_as_percent_of_the_mean_size": 10.1, "mean_absolute_difference_in_changes_between_members_as_percent_of_their_mean_size": 23.3}, "ωB97M-V in C-PCM against ωB97M-V": {"on_each_member's_sign": {"agree": 9, "disagree": 0}, "on_each_pair's_order": {"agree": 32, "disagree": 0, "too_close_to_tell": 4}, "mean_difference": 3.59, "mean_absolute_difference_as_percent_of_the_mean_size": 14.3, "mean_absolute_difference_in_changes_between_members_as_percent_of_their_mean_size": 30.5}}}, {"quantity": "the free energy of the whole reaction with the neutral reagent, between separate molecules with no explicit water at 25 °C, in kJ/mol", "methods_and_checks": ["Each cluster is a free molecule, whose name gives the bond that breaks after a dash, or as atoms 1 and 2 of its SMILES, and one step's rate isn't a film's etch rate. The functionals' values are def2-TZVPD single points by PySCF 2.15.1, in SMD water unless another continuum is named, on B3LYP-D4's structures, which a learned potential proposed, and with B3LYP-D4's vibrations. Any CCSD(T) is Psi4 1.11's DLPNO, with MP2's correction to the basis limit and ωB97M-V's solvation. The separate reactants are the cluster alone, and the etchant with its waters, each at 1 mol/L but for water, which is pure.", "Against eight measured equilibria, ωB97M-V's net reactions are 28 kJ/mol (109%) too favourable for the four in which HF replaces a borate's OH, and 6 (47%) off on average for the rest."], "members": [{"member": "water", "ωB97M-V": -40.2, "PBE0-D3(BJ)": -36.4, "r²SCAN-D4": -42.7, "LC-ωPBE-D3(BJ)": -33.9, "CCSD(T)": -40.5, "ωB97M-V in C-PCM": -43.6}, {"member": "H₃PO₄", "note": "The form of N[Si](N)(F)OP(=O)(O)O that is used has NH₃(Si) and O(P) in place of the named form's NH₂(Si) and OH(P), since none was found that is clearly lower by ωB97M-V.", "ωB97M-V": -40.6, "PBE0-D3(BJ)": -42.3, "r²SCAN-D4": -48.0, "LC-ωPBE-D3(BJ)": -39.8, "CCSD(T)": -43.1, "ωB97M-V in C-PCM": -34.2}], "agreement": {"margin": 4.0, "all methods": {"on_each_member's_sign": {"agree": 2, "disagree": 0}, "on_each_pair's_order": {"agree": 0, "disagree": 1}}, "PBE0-D3(BJ) against ωB97M-V": {"on_each_member's_sign": {"agree": 2, "disagree": 0}, "on_each_pair's_order": {"agree": 0, "disagree": 0, "too_close_to_tell": 1}, "mean_difference": 1.05, "mean_absolute_difference_as_percent_of_the_mean_size": 6.8, "mean_absolute_difference_in_changes_between_members_as_percent_of_their_mean_size": null}, "r²SCAN-D4 against ωB97M-V": {"on_each_member's_sign": {"agree": 2, "disagree": 0}, "on_each_pair's_order": {"agree": 0, "disagree": 0, "too_close_to_tell": 1}, "mean_difference": -4.95, "mean_absolute_difference_as_percent_of_the_mean_size": 12.3, "mean_absolute_difference_in_changes_between_members_as_percent_of_their_mean_size": null}, "LC-ωPBE-D3(BJ) against ωB97M-V": {"on_each_member's_sign": {"agree": 2, "disagree": 0}, "on_each_pair's_order": {"agree": 0, "disagree": 0, "too_close_to_tell": 1}, "mean_difference": 3.55, "mean_absolute_difference_as_percent_of_the_mean_size": 8.8, "mean_absolute_difference_in_changes_between_members_as_percent_of_their_mean_size": null}, "CCSD(T) against ωB97M-V": {"on_each_member's_sign": {"agree": 2, "disagree": 0}, "on_each_pair's_order": {"agree": 0, "disagree": 0, "too_close_to_tell": 1}, "mean_difference": -1.4, "mean_absolute_difference_as_percent_of_the_mean_size": 3.5, "mean_absolute_difference_in_changes_between_members_as_percent_of_their_mean_size": null}, "ωB97M-V in C-PCM against ωB97M-V": {"on_each_member's_sign": {"agree": 2, "disagree": 0}, "on_each_pair's_order": {"agree": 0, "disagree": 0, "too_close_to_tell": 1}, "mean_difference": 1.5, "mean_absolute_difference_as_percent_of_the_mean_size": 12.1, "mean_absolute_difference_in_changes_between_members_as_percent_of_their_mean_size": null}}}]}